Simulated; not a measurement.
{"formula": "In6MoO12", "space_group": "R-3", "property": "point defect", "of": {"defect": "Mo vacancy"}, "method": {"name": "HSE06 supercell at one k-point, with the atoms held where r²SCAN left them after a search in PBEsol, and corrected for its size", "program": "VASP 6.6.1, with our DFT code for the band gap and the permittivities, and pydefect 0.10.1 for the correction"}, "notes": ["Charges from +4 to −6 were calculated, in a supercell of 76 atoms whose images lie 9.5 Å apart. There, at one mean-value k-point, away from Γ, VASP relaxed 87 defect structures with PBEsol, and then, with r²SCAN, the best at each charge that the defect held. A relaxation stops, often at its first step in the second functional, once it is predicted to gain under 4 meV more in the first or 8 meV in the second, and that gain is counted. One that runs out of steps may have up to 50 meV left. The size correction (after Kumagai and Oba) uses a static permittivity of 21 to 99 by axis.", "Only the nearest neighbours are listed, so longer bonds may be left out.", "In such a compound of Mo, HSE06's gap may be too wide as well as too narrow, and the levels' depths err with it.", "The remaining notes are on the crystal's structure and ground state.", "The gap in r²SCAN is typically 20 to 30% too narrow, by our tests."], "caution": "Some of these results are doubtful; see the notes after them.", "structure": {"cell": {"a": 9.508, "c": 8.951}, "sites": [["In", "18f", 0.0336, 0.2497, 0.6445], ["Mo", "3a", 0, 0, 0], ["O", "18f", 0.0172, 0.1768, 0.8814], ["O", "18f", 0.0195, 0.2187, 0.3946]], "relaxed_in": "r²SCAN", "starting_structure": "a calculated one from the Alexandria database"}, "values": {"host_band_gap_eV": 3.67, "stable_charges": null, "transition_levels": [{"charges": "+4/+3", "above_valence_band_eV": 1.11, "below_conduction_band_eV": 2.56}, {"charges": "+3/-1", "above_valence_band_eV": null, "below_conduction_band_eV": null}, {"charges": "-1/-2", "above_valence_band_eV": 2.08, "below_conduction_band_eV": 1.59}, {"charges": "-2/-6", "above_valence_band_eV": null, "below_conduction_band_eV": null}]}, "ground_state": {"method": "r²SCAN", "program": "our DFT code", "energy_above_hull_meV_per_atom": 32, "magnetic_order": "none"}, "notes_on_the_results": {"notes": ["VASP then ran HSE06 on twelve of the defect's structures and on the perfect cell, with the atoms held. Those are the states that were stable in r²SCAN or might become so, and the hybrid hasn't tested any other charge. The valence-band top is the perfect cell's highest level, moved by r²SCAN's step from its k-point to the true top, and the gap of 3.7 eV is HSE06's by our DFT code.", "The study in r²SCAN has these doubts. The closed shell at a charge of +2 came out unstable beside a stable open one, from whose structure it wasn't started. So a lower form or spin of it may have been missed, and its energy and levels aren't settled. The closed shell at a charge of 0 came out unstable beside a stable open one, from whose structure it wasn't started. So a lower form or spin of it may have been missed, and its energy and levels aren't settled. That charge may be the lowest in mid-gap, so the energy there isn't settled. With the Fermi level at the conduction-band bottom, In on Mo's site and a distant vacancy of In together may cost less, so there this vacancy may turn into such a pair. The hybrid ran only on its structures, so a level beside a charge of +2 and 0 isn't settled here either.", "A hybrid can put a charge's structures and spins in another order than r²SCAN does, and tends to favour bonds between anions. So any other one that r²SCAN had relaxed was to be repeated too, if by r²SCAN's differences of energy it would come within 0.2 eV of being stable in HSE06, or within 0.8 eV where it has more such bonds than r²SCAN's choice. None came so near.", "As the Fermi level rises through the gap, the defect's charge seems to go from +4 to +3, then −1, then −2, then −6. (+4/+3) lies 1.11 eV above the valence-band top and 2.56 eV below the conduction-band bottom. (+3/−1) isn't settled, and came out 2.00 eV above the valence-band top and 1.67 eV below the conduction-band bottom. (−1/−2) lies 2.08 eV above the valence-band top and 1.59 eV below the conduction-band bottom.", "At a charge of −6, its 6 nearest O (at first 1.92 Å away) move about 0.45 Å outwards. At a charge of −2, one O atom nearby moves 1.7 Å, into the empty site, and then has 2 O at 1.41 to 1.51 Å. At a charge of −1, with one unpaired electron and 73% of the atoms' spin on two O, one O atom nearby moves 1.7 Å, and then has 2 O at 1.34 to 1.41 Å. At a charge of +3, with one unpaired electron and 60% of the atoms' spin on two O, one O atom nearby moves 1.4 Å, and then has 2 O at 1.41 Å, while one other O atom moves 1.4 Å, and 6 atoms have between them formed 4 O–O bonds of 1.41 Å. At a charge of +4, one O atom nearby moves 1.6 Å, and then has 2 O at 1.35 Å, while one other O atom moves 1.6 Å, and 6 atoms have between them formed 4 O–O bonds of 1.35 Å.", "At a charge of +1, HSE06 leaves a force of 1.6 eV/Å, net of any in the perfect cell, on an atom of a localised state that misses being stable by 0.32 eV, so that state might gain up to some tenths of an eV by relaxing.", "At a charge of −2 at least one starting structure didn't settle, or rearranged the whole cell, and is left out. At a charge of −4 or above, the vacancy's holes can bond the anions around it in many ways. So further starting structures brought those anions together, or moved one towards the empty site. The most promising new structures, if any, were also relaxed in r²SCAN, and count where it finds them clearly lower. A still lower one isn't ruled out. At a charge of −6 the correction for the cell's size is 2.3 eV. It takes the charge as a point, and hasn't been tested here at so high a charge, so what rests on that state is less sure than usual.", "Separate calculations, on this crystal or similar ones, suggest that, at a charge of −1, −2, −3, −4, −5 or −6, the vacancy may have a lower structure than this search found. So the values that this is estimated to change most aren't given, and others may be off by some tenths of an eV. The other values and notes are for the structures that were found, which may persist behind a barrier that wasn't calculated."], "on_the_method": {"known_error": "This sort of defect wasn't checked systematically, but donors' levels deeper than 0.1 eV were 0.3 eV from measured ones on average, and anion vacancies' 0.5 eV."}}, "run_times": {"this_property": ["Our DFT code, r²SCAN single point (19 atoms, 54 k-points): 9 s on 4 vCPUs (Intel Xeon 6975P-C).", "Our DFT code, HSE06 single point with band energies (19 atoms, 54 k-points, bands at 3 k-points): 57 s on 16 vCPUs (AMD EPYC).", "Our DFT code, r²SCAN single point with band energies (19 atoms, 100 k-points, bands at 4 k-points): 5 s on 16 vCPUs (Intel Xeon).", "Our DFT code, r²SCAN DFPT Γ-point phonons, permittivity and Born charges with their ground state (19 atoms, 81 k-points, further k-points of its own for the field's response): 62 s on 16 vCPUs (AMD EPYC).", "Our DFT code, r²SCAN DFPT Γ-point phonons with their ground state (19 atoms, 275 k-points): 84 s on 16 vCPUs (AMD EPYC).", "pydefect, finite-size charge corrections, 111 runs: 2 to 5 s each on 4 vCPUs, summing to 4.3 min.", "Its runs, timed or not, include those on the perfect crystal, and the semilocal search for the defect's structures."]}}